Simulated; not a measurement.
{"formula": "Cs4BiSbCl12", "space_group": "I4_1/amd", "property": "band gap under pressure", "method": {"name": "r²SCAN+rVV10, from cells of slightly less and more volume with the shape and atoms relaxed, at 0 K", "program": "dft", "known_error": "In our tests of r²SCAN on nine mostly stiff crystals without moments, the gap's dE/d ln V was on average 1.0 eV from the measured one and its dE/dP 7 meV per GPa, though a soft crystal's error per GPa can be many times that."}, "notes": ["The slopes leave out spin–orbit coupling, which can change them."], "caution": "Some of these results are doubtful; see the notes after them.", "values": {"gap_slope_with_pressure_meV_per_GPa": -55.8, "gap_slope_with_log_volume_eV": 0.82, "least_direct_gap_slope_with_log_volume_eV": null, "hydrostatic_bulk_modulus_GPa": 14.7}, "structure": {"origin_choice": 2, "cell": {"a": 10.331, "c": 20.942}, "sites": [["Cs", "16f", 0.2304, 0, 0], ["Bi", "4a", 0, 0.75, 0.125], ["Sb", "4b", 0, 0.25, 0.375], ["Cl", "8e", 0, 0.25, 0.004], ["Cl", "8e", 0, 0.25, 0.2603], ["Cl", "16h", 0, 0.0119, 0.1302], ["Cl", "16h", 0, 0.0178, 0.3759]], "relaxed_in": "r²SCAN+rVV10", "starting_structure": "a calculated one from the Materials Project"}, "ground_state": {"method": "r²SCAN+rVV10", "program": "dft", "energy_above_hull_meV_per_atom": 0, "band_gap_eV": 0.75, "band_gap_with_spin_orbit_eV": 0.72, "magnetic_order": "none"}, "notes_on_the_results": {"notes": ["With 2% less and more volume (steps of 0.02 in ln V), and the shape and atoms relaxed, the pressure changes by +0.31 and −0.27 GPa, which is a bulk modulus of 14.7 GPa. Each 1% of volume changes a by 0.37% and c by 0.27%.", "The r²SCAN+rVV10 gap changes by −16 meV when squeezed and by +17 meV when stretched, so dE/d ln V is 0.82 eV and dE/dP is −55.8 meV per GPa.", "The least direct gap is given no slope, since the cell folds the bands of a smaller one.", "A slope of under 1 eV in the volume is within the method's error, so even its sign is unsure.", "The remaining notes are on the crystal's structure and ground state.", "The ground state's band edges weren't searched for again with spin–orbit coupling, so its gap with that may be too wide.", "Spin–orbit coupling narrows the gap in r²SCAN+rVV10 little, if at all. In our tests on such compounds of Pb, Bi or Po, that gap was typically 20 to 30% narrower than HSE06's, which may itself be too wide."]}, "run_times": {"this_property": ["r²SCAN+rVV10 relaxation in a fixed cell, 5 runs (36 atoms, 36 k-points): from 10 s (1 step) to 36 s (4 steps) on 16 vCPUs (AMD EPYC), summing to 1.9 min.", "r²SCAN+rVV10 single point with band energies, 3 runs (36 atoms, 3×3×3 k-mesh, bands at 11 k-points): 15 to 18 s each on 16 vCPUs (AMD EPYC), summing to 49 s.", "Together these used 43 vCPU-minutes."]}}